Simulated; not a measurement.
{"formula": "SrNd2Al2O7", "space_group": "I4/mmm", "property": "effective masses", "method": {"name": "r²SCAN without spin–orbit coupling or phonons, as the bare bands' conductivity masses, averaged over each edge's carriers at 300 K", "program": "Our DFT code and BoltzTraP2 26.3.1", "known_error": "We have no test with 4f electrons in the core, and in our tests against HSE06 with spin–orbit coupling, r²SCAN's mean masses were 8% off for the electrons of 12 semiconductors and 13% off for the holes of nine, which were mostly too light."}, "notes": ["A carrier's mass is the harmonic mean over directions.", "The distance to the next band is the least at one k-point, among the states within 0.1 eV of the edge.", "Real 4f levels, which are left out, can lie within the gap, and then take the place of a band edge.", "Values are capped at 50 mₑ. A heavier mass is only rough, and the interpolation's noise can make it far too light.", "Coordinates of k are in the reciprocal axes of the conventional cell.", "The remaining notes are on the crystal's structure and ground state.", "Nd is calculated as trivalent, with its 4f electrons held in the core, so their moment and levels are left out. Its PAW file is pslibrary's, regenerated with an added f projector that was set by agreement with VASP.", "The gap in r²SCAN is usually too narrow, but the 4f levels that are left out, above all Pr's and Tb's, can really lie inside a wide gap, and make the real one narrower still."], "values": {"electron_mass_mₑ": 0.61, "electron_masses_by_direction_mₑ": {"in the ab plane": 0.55, "along c": 0.79}, "electron_density_of_states_mass_mₑ": 0.6, "effective_density_of_conduction_states_at_300_K_per_cm3": 1.2e+19, "conduction_bottom_at": "zone-boundary point k = (0, 0, 1)", "distance_to_the_next_conduction_band_eV": 1.63, "hole_mass_mₑ": 1.4, "hole_masses_by_direction_mₑ": {"in the ab plane": 0.95, "along c": "over 50"}, "hole_density_of_states_mass_mₑ": 3.2, "effective_density_of_valence_states_at_300_K_per_cm3": 1.4e+20, "valence_top_at": "zone-boundary point k = (0.5, 0.5, 0.5)", "distance_to_the_next_valence_band_eV": 0.0}, "structure": {"cell": {"a": 3.725, "c": 20.225}, "sites": [["Sr", "2a", 0, 0, 0], ["Nd", "4e", 0, 0, 0.1806], ["Al", "4e", 0, 0, 0.4084], ["O", "2b", 0, 0, 0.5], ["O", "4e", 0, 0, 0.2984], ["O", "8g", 0, 0.5, 0.1013]], "relaxed_in": "r²SCAN", "starting_structure": "a calculated one, made by putting other elements into a structure from the Materials Project or the Crystallography Open Database and relaxing it with the learned potential PET-OMat"}, "ground_state": {"method": "r²SCAN", "program": "our DFT code", "energy_above_hull_meV_per_atom": 0, "magnetic_order_without_4f_moments": "none"}, "notes_on_the_results": {"notes": ["Holes, whose edge lies at the zone-boundary point k = (0.5, 0.5, 0.5): 0.95 mₑ in the ab plane and 1200 along c, with a harmonic mean of 1.43. Their density-of-states mass, with all bands and valleys, is 3.18 mₑ. At the edge's own wavevector, the next band lies 0.02 eV lower. Among the states within 0.1 eV of the edge, that vertical distance falls to zero."]}, "run_times": {"this_property": ["Our DFT code, r²SCAN single point with band energies, 3 runs (12 atoms, 72 k-points): from 7 s (bands at 1 k-point) to 22 s (bands at 134 k-points) on 4 vCPUs (Intel Xeon), summing to 40 s.", "Our DFT code, r²SCAN single point with band energies, 3 runs (12 atoms, 72 k-points): from 9 s to 14 s (both of those: bands at 320 k-points) on 16 vCPUs (Intel Xeon), summing to 33 s.", "BoltzTraP2, band interpolation and Boltzmann transport (12 atoms, 5 bands, 306 irreducible k-points): 5 s on 4 vCPUs (AMD EPYC).", "Together these used 12 vCPU-minutes."]}}